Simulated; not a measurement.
{"formula": "C8H9NO3", "space_group": "P2_1", "property": "relaxed structure and formation energy", "method": {"name": "r²SCAN+rVV10", "program": "dft", "known_error": "On molecular and organic crystals with hydrogen in our tests, none with a Hubbard U, it put 14 formation energies 0.1 eV per atom below their measured enthalpies, and made volumes 5% too small, on average. Its competing phases and elements may have used any of our builds. Put on one zero, their energies agreed within 0.13 meV per atom in nine of ten, but about one magnetic run in fifty ended in another state."}, "notes": ["The hull is built from a list of measured and predicted phases of these elements, in the same method. Most of those were relaxed by a learned potential and then loosely by DFT, which in a few left the potential's cell as it was.", "The formation energy leaves out zero-point energy, which matters with so much hydrogen.", "The cohesive energy is relative to free atoms, and not to free molecules.", "An organic compound can lie far above the hull and still keep, since its bonds change only over high barriers.", "The groups are judged by their atoms' distances, and leave out bonds to metals.", "A label such as C1 counts that element's sites, in the structure's order.", "The formation energy is relative to graphite, H₂ molecules, O₂ molecules and N₂ molecules.", "Our list of phases has no other structure of this formula, so none was compared.", "In a crystal of molecules, the gap in r²SCAN+rVV10 was typically 35 to 45% narrower than by G₀W₀ in our tests."], "structure": {"cell": {"a": 4.731, "b": 9.934, "c": 8.197, "beta": 101.4}, "sites": [["C", "2a", 0.0079, 0, 0.056], ["C", "2a", 0.18, 0.1867, 0.6007], ["C", "2a", 0.2172, 0.4477, 0.0654], ["C", "2a", 0.2797, 0.0479, 0.5537], ["C", "2a", 0.3488, 0.9632, 0.712], ["C", "2a", 0.39, 0.2466, 0.7422], ["C", "2a", 0.4185, 0.5268, 0.1611], ["C", "2a", 0.4276, 0.6715, 0.1475], ["H", "2a", -0.0284, 0.1732, 0.6387], ["H", "2a", 0.1018, -0.0004, 0.4681], ["H", "2a", 0.1513, 0.9654, 0.764], ["H", "2a", 0.2243, 0.3393, 0.0824], ["H", "2a", 0.3002, 0.2914, 0.419], ["H", "2a", 0.231, 0.7868, 0.6307], ["H", "2a", 0.2818, 0.7191, 0.0447], ["H", "2a", 0.3907, 0.3555, 0.7535], ["H", "2a", 0.4527, 0.0633, 0.3611], ["O", "2a", 0.1223, 0.2727, 0.4605], ["O", "2a", 0.4165, 0.8283, 0.6821], ["O", "2a", 0.4743, 0.5584, 0.5192], ["N", "2a", 0.2011, 0.0407, 0.1532]], "relaxed_in": "r²SCAN+rVV10", "before_relaxation": {"source": "a measured one from the Crystallography Open Database", "space_group": "P2_1", "cell": {"a": 4.816, "b": 10.248, "c": 8.357, "beta": 102.84}, "sites": [["C", "2a", 0.0065, 0, 0.0527], ["C", "2a", 0.1853, 0.1909, 0.6037], ["C", "2a", 0.2197, 0.4498, 0.0721], ["C", "2a", 0.278, 0.0572, 0.5538], ["C", "2a", 0.3457, 0.9706, 0.7062], ["C", "2a", 0.3999, 0.2447, 0.747], ["C", "2a", 0.4167, 0.528, 0.165], ["C", "2a", 0.4214, 0.6693, 0.1473], ["H", "2a", 0.008, 0.1768, 0.636], ["H", "2a", 0.119, 0.0175, 0.475], ["H", "2a", 0.178, 0.9723, 0.751], ["H", "2a", 0.22, 0.3562, 0.085], ["H", "2a", 0.27, 0.2952, 0.441], ["H", "2a", 0.27, 0.8062, 0.625], ["H", "2a", 0.289, 0.7066, 0.059], ["H", "2a", 0.409, 0.3362, 0.762], ["H", "2a", 0.47, 0.0692, 0.393], ["O", "2a", 0.13, 0.2782, 0.4688], ["O", "2a", 0.4116, 0.8405, 0.6716], ["O", "2a", 0.4768, 0.568, 0.5134], ["N", "2a", 0.1938, 0.0372, 0.1513]]}}, "values": {"formation_energy_eV_per_atom": -0.255, "energy_above_hull_meV_per_atom": 275, "cohesive_energy_eV_per_atom": 4.83, "band_gap_eV": 2.53, "gap_is_direct": false, "least_direct_gap_eV": 2.58, "density_g_per_cm3": 1.47, "volume_Å3_per_atom": 8.99, "magnetic_order": "none", "covalent_groups_of_non_metals_per_formula_unit": {"C8H9NO3": 1}, "dimensions_of_bonding": 0, "is_polar": true, "nearest_neighbours_Å": {"H–O": 0.97, "C–H": 1.09, "C–N": 1.16, "C–C": 1.35}, "neighbours": {"C1": "1 N at 1.16 Å and 1 C at 1.40 Å (N–C–C 177°)", "C2, C4 and C5": "1 H at 1.09 to 1.10 Å, 1 O at 1.41 Å and 2 C at 1.49 to 1.53 Å", "C3, C6 and C8": "1 H at 1.09 Å and 2 C at 1.35 to 1.49 Å (C–C–C 122 to 123°)", "C7": "3 C (1 at 1.36, 1 at 1.44 and 1 at 1.50 Å)", "H1, H2, H3, H4, H7 and H8": "1 C at 1.09 to 1.10 Å", "H5 and H6": "1 O at 0.99 Å, facing 1 O at 1.70 to 1.75 Å (O–H···O 160 to 172°)", "H9": "1 O at 0.97 Å, facing 1 N at 1.89 Å (O–H···N 159°)", "O1, O2 and O3": "1 H at 0.97 to 0.99 Å and 1 C at 1.41 Å", "N": "1 C at 1.16 Å"}, "lowest_mixture_of_other_formulas": [{"formula": "C", "share_of_atoms": 0.381}, {"formula": "NH3·H2O", "space_group": "Pbca", "share_of_atoms": 0.333, "formation_energy_eV_per_atom": -0.675}, {"formula": "H2O", "space_group": "R-3", "share_of_atoms": 0.286, "formation_energy_eV_per_atom": -1.067, "structure_is_from": "the Materials Project"}], "energy_above_that_mixture_meV_per_atom": 275}, "measured": ["Measured at 193 K: a = 4.816 Å, b = 10.248 Å, c = 8.357 Å and β = 102.84° (Guedem et al., Acta Crystallographica E, 2012; COD 2236498). The relaxed volume is 6.1% smaller. In the measured cell, the relaxed fractional coordinates put every atom but H within 0.13 Å of its measured place, and every H within 0.27 Å. A measured place of H is often rough, above all where it was found with X-rays, which hardly see H and put it too near the atom that it is bonded to.", "Measured: volume 9.57 Å³/atom (193 K, diffraction)."], "notes_on_the_results": {"notes": ["DFT reaches this structure both by itself and after a learned potential has taken the relaxation's first steps. No distortion of lower symmetry was looked for, except any that an order of spins or orbitals brings, so the crystal may be unstable against one.", "Its volume ends 6% smaller than in the measured structure from which it began. The calculation leaves out thermal and zero-point expansion.", "The strongest bonds, judged by their lengths, form separate C₈H₉O₃N groups, and the shortest contact between those is H–O at 1.70 Å. Between atoms other than H it is O–O at 2.64 Å.", "No moments survive from a start with parallel spins.", "The band gap is indirect, from the zone-boundary point k = (0.5, 0, −0.5) to the zone-boundary point k = (0.5, 0, 0). The least direct gap lies at a point near k = (0.49, 0, −0.31). Here k is in the reciprocal axes of the conventional cell."]}, "run_times": {"relaxation_and_ground_state": ["The learned potential PET-MAD, first guess at the structure, which DFT may not use (42 atoms): 21 s on 4 vCPUs (Intel Xeon).", "r²SCAN+rVV10 single point, 2 runs (42 atoms, 24 k-points, spin-polarised): 12 to 13 s each on 16 vCPUs (AMD EPYC).", "r²SCAN+rVV10 relaxation, 4 runs (42 atoms): from 11 s (20 k-points, 5 steps) to 27 s (24 k-points, 13 steps) on 16 vCPUs (AMD EPYC), summing to 78 s.", "r²SCAN+rVV10 single point with band energies, 2 runs (42 atoms, 24 k-points): 12 s (bands at 20 k-points) and 17 s (bands at 76 k-points) on 16 vCPUs (AMD EPYC).", "Together these used 37 vCPU-minutes."]}}